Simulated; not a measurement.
{"material": "amorphous SiO₂/largely crystalline HfO₂ with an oxide layer of Nb, at 3.6×10¹⁴ cations/cm²", "family": "thinner and thicker dipole layers between amorphous silica and largely crystalline hafnia", "design": {"dopant": "Nb", "codopant": null, "share": 50, "cations": 4}, "added_cations_1e14_per_cm2": {"Nb": 3.63}, "method": "Learned potentials made this structure. NEP89 quenched the two films, and PET-MAD relaxed them, and then, with every mass set to 25 u, melted the middle of the stack at 5000 K, held it at 3200 K for 4.5 ps, cooled it to 1400 K in 9 ps and then to 100 K, and relaxed it. r²SCAN at 500 eV (PAW, Γ point, dipole correction) then relaxed it for up to 12 steps, towards 0.12 eV/Å. Atoms tagged 0 stayed where the potentials put them, and those tagged 2 moved as one body. The undoped stacks' and crystalline oxides' values were calculated beforehand in the DFT code, with the same PAW files. A threshold shift is the vacuum step of a blank, which is the same stack with a layer of HfO₂, less this stack's. The blank's layer has as many cations as this one. What HSE06 adds to the blank is taken from a blank with eight. No cell was tested for whether bonds still join the silica to the hafnia.", "check_against_measurements": "At this dose the method failed its check. With La, Al and Y, mean shifts from the blank were 0.165 V off, where predicting no shift gives 0.166, though the three came out in the measured order. From the stack with no layer, which wasn't the check's zero, they were 0.05 V off. The measured values were interpolated or scaled from other doses, and the other elements and quantities are unchecked at this one. No measured shift was compared for Nb.", "limits": "There is no silicon channel, gate metal or fixed charge, and the layer was put at the interface by hand. The potentials have no explicit long-range electrostatics. PET-MAD's energies favour large dipoles more than r²SCAN's do, so it probably exaggerates differences between layers. The slab's free faces can set its gap. The melt's height is fixed by an assumed volume for each oxide, which the added thickness mostly repeats.", "note": "This is one small glass. Its step scatters from glass to glass by 0.6 to 1.2 V, depending on the layer, so only the mean of many is a prediction. A state's shares are as the DFT code divides it among the atoms, and another division would give other shares.", "zero_of_the_shifts": "The blank only adds HfO₂ to HfO₂, which should shift nothing, yet its vacuum step lies 0.21 ± 0.05 V from that of the stack with no layer, for an unknown cause. So the zero of these shifts is unsure by about that much, and those from the blank were mostly more negative than the measured ones.", "threshold_shift_of_all_cells_V": {"mean": -0.245, "standard_error": 0.067, "cells": 128, "mean_from_the_stack_with_no_layer": -0.032}, "r2SCAN": {"vacuum_step_hafnia_less_silica_eV": -1.482, "slab_gap_eV": 3.599, "highest_filled_state_shares": {"O": 0.95, "Si": 0.0, "Hf": 0.05, "Nb": 0.0}, "lowest_empty_state_shares": {"O": 0.33, "Si": 0.01, "Hf": 0.03, "Nb": 0.62}, "threshold_shift_V": 0.071, "largest_force_left_eV_per_angstrom": 0.077, "dopants": {"Nb": {"effective_coordination_number": 4.56, "oxygen_bond_angstrom": 1.911, "share_of_its_oxygens_on_Si": 0.53, "share_of_its_oxygens_on_Hf": 0.35}}, "Si_O_Si_bridges": 39, "oxygens_on_one_Si": 18, "O_O_bonds": 0}, "structure_from_the_learned_potentials": {"cell_angstrom": [10.5, 10.5, 28.0], "elements": "O Si O Si O O Si Si O Si O Si O O O O Si O O O O Si Si O O O Si O O O O O Si O O O O Si O O O O Si O O Si Si Si O O O Si O O Si O O O O O O Si Si O O O O O Si Si Si Si O Hf O O Hf O O O Hf Hf O O O Hf O Hf O Hf O O Hf O O O O Hf O O O O O Hf Hf O O Hf Hf O O Hf Hf O Hf O O Hf O O O O O O O O Hf O Hf O Hf O O O O O O Hf O O O Hf Hf Hf O O Nb O O O Nb O Nb O O Nb O O", "tags": "00111000011111000101011110011001010101110110101111110011011000000000001111222222211212111121222212111111212122222222212111122221112212121111211111111111111111", "positions_angstrom": [[10.264, 2.8, 5.302], [2.263, 7.018, 6.846], [10.474, 5.403, 12.068], [8.894, 1.182, 10.581], [3.505, 8.454, 10.486], [3.798, 2.827, 8.091], [10.419, 5.594, 7.341], [8.931, 3.667, 5.81], [3.517, 6.931, 5.843], [4.839, 8.333, 11.389], [5.042, 1.424, 9.991], [3.995, 2.669, 9.735], [8.333, 6.373, 13.202], [5.884, 9.286, 10.572], [2.628, 7.058, 8.426], [5.298, 7.05, 7.667], [6.586, 6.3, 8.259], [8.67, 1.428, 12.142], [7.691, 7.498, 8.324], [8.995, 6.995, 10.661], [1.378, 5.684, 6.663], [9.714, 1.937, 13.288], [7.446, 7.947, 17.082], [9.155, 2.582, 9.814], [10.334, 0.396, 10.526], [4.754, 1.205, 6.149], [3.985, 2.627, 6.486], [7.556, 0.604, 9.923], [6.283, 0.359, 14.287], [5.816, 10.239, 8.12], [1.142, 0.468, 5.932], [2.274, 6.172, 10.968], [9.658, 3.0, 8.372], [3.433, 1.22, 12.79], [2.437, 2.69, 5.938], [6.379, 4.432, 12.113], [10.167, 6.987, 8.118], [9.514, 6.742, 12.173], [4.505, 4.118, 10.339], [3.886, 4.563, 15.228], [7.506, 3.908, 5.024], [0.991, 8.345, 10.289], [6.029, 0.144, 9.674], [3.308, 9.922, 7.242], [9.762, 5.01, 17.012], [5.055, 7.336, 6.079], [0.223, 9.619, 9.641], [9.046, 7.571, 9.142], [6.53, 5.617, 9.704], [0.027, 7.832, 12.839], [9.257, 9.141, 9.216], [5.583, 5.207, 10.943], [1.452, 8.335, 6.338], [1.031, 9.946, 8.338], [2.342, 7.481, 9.978], [2.606, 2.327, 10.579], [5.306, 8.948, 5.856], [5.115, 6.699, 11.496], [4.678, 9.025, 12.834], [5.923, 6.235, 5.214], [10.247, 4.506, 8.524], [1.723, 9.815, 6.916], [6.281, 4.722, 5.785], [6.855, 5.044, 7.274], [4.933, 3.802, 5.857], [8.547, 2.899, 7.193], [9.44, 5.187, 6.12], [0.447, 2.175, 7.786], [0.943, 2.064, 6.217], [4.836, 10.209, 6.814], [2.289, 2.173, 12.207], [0.677, 4.67, 16.204], [0.772, 1.774, 12.764], [4.186, 9.128, 17.693], [0.614, 6.394, 22.913], [0.608, 8.836, 22.974], [9.363, 2.448, 22.551], [2.359, 6.443, 20.954], [4.109, 6.393, 22.911], [2.36, 1.196, 20.97], [2.359, 7.689, 22.543], [7.589, 4.334, 17.176], [9.359, 0.238, 17.22], [9.36, 9.168, 21.161], [3.58, 8.034, 19.177], [5.862, 2.448, 22.552], [0.462, 10.369, 19.314], [5.622, 6.173, 18.616], [2.227, 9.785, 13.981], [9.437, 1.357, 18.839], [5.857, 6.447, 20.953], [9.366, 3.494, 13.488], [0.613, 5.03, 21.436], [2.36, 3.914, 21.154], [7.611, 8.836, 22.976], [0.611, 3.592, 22.97], [4.43, 0.181, 19.072], [9.36, 7.692, 22.544], [7.238, 3.909, 15.311], [0.721, 7.658, 18.62], [7.513, 8.912, 15.784], [6.18, 8.328, 18.066], [4.178, 6.825, 17.157], [9.634, 6.331, 18.841], [4.11, 10.282, 21.452], [0.64, 2.357, 18.654], [9.363, 6.444, 20.957], [3.063, 6.29, 15.595], [7.612, 10.284, 21.454], [5.862, 3.918, 21.157], [7.612, 1.15, 22.929], [2.361, 2.445, 22.552], [0.61, 10.282, 21.453], [9.364, 3.914, 21.152], [7.614, 5.03, 21.433], [0.614, 1.148, 22.929], [4.109, 8.834, 22.972], [3.187, 2.983, 16.156], [4.112, 1.148, 22.928], [1.751, 7.883, 16.106], [4.0, 5.266, 19.389], [0.69, 5.243, 19.398], [1.955, 5.313, 17.088], [5.862, 9.172, 21.164], [7.614, 3.593, 22.967], [5.861, 1.2, 20.97], [5.86, 7.69, 22.543], [0.964, 5.485, 14.794], [6.15, 1.438, 18.8], [6.515, 0.914, 16.896], [4.11, 5.03, 21.435], [2.36, 9.168, 21.161], [7.895, 2.69, 18.41], [9.362, 1.194, 20.971], [9.121, 1.143, 14.599], [7.609, 6.395, 22.907], [2.262, 10.175, 17.504], [2.226, 1.226, 18.853], [1.184, 3.152, 15.96], [3.529, 2.487, 18.032], [4.11, 3.591, 22.968], [7.724, 4.531, 13.539], [2.411, 6.436, 18.856], [0.355, 9.271, 17.416], [5.77, 4.329, 17.827], [10.287, 9.241, 15.385], [1.723, 5.506, 12.67], [2.394, 3.78, 12.719], [4.32, 9.244, 15.636], [2.627, 6.923, 13.648], [7.634, 0.279, 15.51], [7.725, 5.526, 19.182], [1.081, 8.468, 14.373], [7.105, 6.38, 16.81], [8.921, 8.003, 17.792], [4.204, 10.407, 14.148], [3.877, 1.388, 15.334], [7.562, 0.243, 19.372]]}, "structure_after_r2SCAN": {"cell_angstrom": [10.5, 10.5, 28.0], "elements": "O Si O Si O O Si Si O Si O Si O O O O Si O O O O Si Si O O O Si O O O O O Si O O O O Si O O O O Si O O Si Si Si O O O Si O O Si O O O O O O Si Si O O O O O Si Si Si Si O Hf O O Hf O O O Hf Hf O O O Hf O Hf O Hf O O Hf O O O O Hf O O O O O Hf Hf O O Hf Hf O O Hf Hf O Hf O O Hf O O O O O O O O Hf O Hf O Hf O O O O O O Hf O O O Hf Hf Hf O O Nb O O O Nb O Nb O O Nb O O", "tags": "00111000011111000101011110011001010101110110101111110011011000000000001111222222211212111121222212111111212122222222212111122221112212121111211111111111111111", "positions_angstrom": [[10.264, 2.8, 5.302], [2.263, 7.018, 6.846], [10.519, 5.492, 11.992], [8.906, 1.18, 10.568], [3.528, 8.497, 10.457], [3.798, 2.827, 8.091], [10.419, 5.594, 7.341], [8.931, 3.667, 5.81], [3.517, 6.931, 5.843], [4.868, 8.355, 11.352], [5.05, 1.428, 9.987], [4.008, 2.674, 9.718], [8.365, 6.399, 13.173], [5.927, 9.287, 10.537], [2.628, 7.058, 8.426], [5.298, 7.05, 7.667], [6.586, 6.3, 8.259], [8.694, 1.409, 12.132], [7.691, 7.498, 8.324], [8.969, 7.039, 10.65], [1.378, 5.684, 6.663], [9.758, 1.997, 13.218], [7.527, 8.065, 16.943], [9.171, 2.588, 9.821], [10.346, 0.393, 10.525], [4.754, 1.205, 6.149], [3.985, 2.627, 6.486], [7.57, 0.618, 9.9], [6.343, 0.491, 14.164], [5.816, 10.239, 8.12], [1.142, 0.468, 5.932], [2.329, 6.193, 10.934], [9.658, 3.0, 8.372], [3.494, 1.306, 12.696], [2.437, 2.69, 5.938], [6.361, 4.451, 12.095], [10.167, 6.987, 8.118], [9.535, 6.806, 12.142], [4.509, 4.125, 10.318], [3.987, 4.724, 15.074], [7.506, 3.908, 5.024], [1.008, 8.351, 10.284], [6.042, 0.157, 9.663], [3.308, 9.922, 7.242], [9.864, 5.128, 16.888], [5.055, 7.336, 6.079], [0.231, 9.62, 9.64], [9.048, 7.589, 9.127], [6.536, 5.618, 9.699], [0.013, 7.927, 12.788], [9.269, 9.156, 9.192], [5.57, 5.222, 10.924], [1.452, 8.335, 6.338], [1.031, 9.946, 8.338], [2.369, 7.508, 9.967], [2.597, 2.354, 10.519], [5.306, 8.948, 5.856], [5.121, 6.722, 11.473], [4.74, 9.08, 12.784], [5.923, 6.235, 5.214], [10.247, 4.506, 8.524], [1.723, 9.815, 6.916], [6.281, 4.722, 5.785], [6.855, 5.044, 7.274], [4.933, 3.802, 5.857], [8.547, 2.899, 7.193], [9.44, 5.187, 6.12], [0.447, 2.175, 7.786], [0.943, 2.064, 6.217], [4.836, 10.209, 6.814], [2.31, 2.232, 12.14], [0.772, 4.782, 16.079], [0.813, 1.808, 12.71], [4.269, 9.288, 17.568], [0.705, 6.55, 22.773], [0.7, 8.992, 22.835], [9.454, 2.604, 22.412], [2.451, 6.599, 20.814], [4.2, 6.549, 22.772], [2.452, 1.352, 20.83], [2.451, 7.845, 22.404], [7.695, 4.45, 17.053], [9.422, 0.346, 17.106], [9.451, 9.324, 21.022], [3.597, 8.2, 19.004], [5.954, 2.604, 22.412], [0.55, 10.506, 19.178], [5.727, 6.297, 18.476], [2.304, 9.891, 13.857], [9.523, 1.478, 18.702], [5.948, 6.603, 20.814], [9.412, 3.564, 13.312], [0.704, 5.186, 21.296], [2.452, 4.069, 21.015], [7.703, 8.992, 22.837], [0.702, 3.748, 22.831], [4.515, 0.329, 18.956], [9.452, 7.848, 22.405], [7.336, 3.905, 15.227], [0.796, 7.784, 18.478], [7.568, 9.027, 15.644], [6.269, 8.438, 17.936], [4.299, 6.961, 17.029], [9.718, 6.469, 18.704], [4.202, 10.438, 21.313], [0.717, 2.494, 18.519], [9.455, 6.6, 20.818], [3.193, 6.454, 15.473], [7.703, 10.44, 21.315], [5.954, 4.074, 21.017], [7.703, 1.306, 22.79], [2.452, 2.601, 22.413], [0.702, 10.438, 21.313], [9.456, 4.07, 21.013], [7.705, 5.186, 21.294], [0.705, 1.304, 22.789], [4.2, 8.99, 22.833], [3.302, 3.132, 16.007], [4.203, 1.304, 22.788], [1.84, 8.0, 15.982], [4.092, 5.427, 19.25], [0.778, 5.386, 19.257], [2.059, 5.447, 16.93], [5.953, 9.328, 21.025], [7.706, 3.749, 22.827], [5.953, 1.356, 20.83], [5.951, 7.846, 22.404], [0.996, 5.583, 14.657], [6.238, 1.593, 18.685], [6.547, 0.994, 16.8], [4.202, 5.186, 21.296], [2.451, 9.324, 21.022], [7.984, 2.811, 18.269], [9.453, 1.35, 20.832], [9.184, 1.288, 14.576], [7.7, 6.551, 22.768], [2.343, 10.33, 17.364], [2.303, 1.374, 18.71], [1.294, 3.268, 15.831], [3.6, 2.631, 17.886], [4.201, 3.747, 22.829], [7.756, 4.556, 13.453], [2.484, 6.565, 18.717], [0.444, 9.403, 17.284], [5.871, 4.445, 17.701], [10.372, 9.366, 15.274], [1.751, 5.554, 12.634], [2.426, 3.823, 12.676], [4.368, 9.353, 15.518], [2.66, 7.034, 13.536], [7.673, 0.399, 15.408], [7.814, 5.651, 19.053], [1.153, 8.58, 14.254], [7.212, 6.491, 16.665], [8.997, 8.124, 17.655], [4.277, 10.521, 14.033], [3.982, 1.522, 15.218], [7.65, 0.393, 19.246]]}, "run_times": ["melt and quench of 2 cells with the learned potential PET-MAD, 64 runs (158 atoms): 1,985 to 5,702 s each on 4 vCPUs (AMD EPYC, Intel Xeon).", "r²SCAN relaxation, 128 runs (158 atoms): 85 to 743 s each on 16 vCPUs (AMD EPYC, Intel Xeon).", "HSE06 single point, 4 runs (158 atoms): 402 to 542 s each on 16 vCPUs (AMD EPYC)."]}